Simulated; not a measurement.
{"formula": "Ca4BiNTe", "space_group": "Cmcm", "property": "lattice thermal conductivity", "of": {"temperature_K": 300}, "method": {"name": "the phonons' Boltzmann equation with three-phonon, four-phonon and isotope scattering, and wave-like tunnelling between branches, on forces from r²SCAN+rVV10", "program": "The DFT code, phono3py 4.13 and FourPhonon 1.3, with our own scripts for the force constants", "known_error": "In our test of r²SCAN near 300 K on 44 crystals that are bonded in three dimensions, it lay typically 13% above single crystals' measured values and 50% above polycrystals', and one in ten was off by a factor of 2."}, "notes": ["The crystal is taken as perfectly ordered, and any mixing of its elements on one kind of site, as in a solid solution, would usually lower the conductivity, and greatly if their masses differ widely.", "The conductivity is a mean over directions, for the perfect lattice as it is at 0 K, whether or not that survives to this temperature.", "The force constants were fitted to the forces in 100 randomly displaced supercells, with Born charges found by perturbation theory with r²SCAN.", "The strongest bonds set the cubic forces' share, which says little of a loosely held atom.", "The carriers' medians are weighted by the heat that each mode carries, and that of the free path needn't be the product of the other two. These medians follow whichever modes still carry the heat, so more scattering can raise them.", "Branches are counted from the lowest at each wavevector.", "The phonons' mesh has 486 wavevectors, and a listed mode's share of the heat is that of all its equivalent wavevectors together. The modes nearest Γ also stand for the longer waves that the mesh misses, so their shares, and those of the lowest frequencies, depend on the mesh.", "Tunnelling between branches is in the conductivity, and is left out of the shares of the heat and of the medians.", "An element's sites are numbered in the order in which the structure lists them.", "Wavevectors q are in the reciprocal axes of the conventional cell. After ≡ comes the shortest equivalent one.", "The vibrations are calculated without spin–orbit coupling, which can shift them with such heavy atoms.", "The remaining notes are on the crystal's structure and ground state.", "Without spin–orbit coupling, the gap in r²SCAN+rVV10 of a compound of Pb, Bi or Po can be far wider than the real one, as it is in PbTe and Bi₂Te₃.", "With spin–orbit coupling a gap in r²SCAN+rVV10 is usually too narrow, so it needn't be nearer the real one than the gap without."], "values": {"conductivity_W_per_m_K": 3.4, "conductivity_by_axis_W_per_m_K": {"a": 3.9, "b": 2.3, "c": 3.9}, "isotopically_pure_conductivity_W_per_m_K": 3.4, "conductivity_in_100_nm_grains_W_per_m_K": 2.1, "conductivity_by_axis_within_one_100_nm_grain_W_per_m_K": {"a": 2.5, "b": 1.1, "c": 2.6}, "frequency_below_which_heat_is_carried_in_100_nm_grains_cm-1": {"50%": 52, "90%": 284}, "percent_of_heat_by_the_lowest_three_branches_in_100_nm_grains": 63, "lattice_thermal_diffusivity_mm2_per_s": 2.3, "isochoric_heat_capacity_MJ_per_m3_K": 1.46, "heat_carriers": {"median_free_path_nm": 51, "median_speed_km_per_s": 2.2, "median_lifetime_ps": 19, "percent_of_heat_capacity_that_carries_half_the_heat": 0.69}, "frequency_below_which_heat_is_carried_cm-1": {"50%": 37, "90%": 200}, "percent_of_heat_by_frequency_cm-1": {"0 to 50": 65, "50 to 100": 15, "100 to 150": 6, "150 to 200": 4, "200 to 250": 3, "250 to 300": 2, "over 300": 5}, "percent_of_heat_by_branch": {"1": 34, "2": 24, "3": 20, "4": 1, "5": 1, "6": 0, "7 to 42": 21}, "modes_that_carry_the_most_heat": [{"branch": 2, "at": "q = (0, 1/3, 0)", "equivalent_wavevectors": 2, "frequency_cm-1": 15, "speed_km_per_s": 2.0, "lifetime_ps": 280, "percent_of_heat": 3.6}, {"branch": 1, "at": "q = (1/9, 0, 0)", "equivalent_wavevectors": 2, "frequency_cm-1": 12, "speed_km_per_s": 2.2, "lifetime_ps": 290, "percent_of_heat": 3.4}, {"branch": 3, "at": "q = (1/9, 1/3, 1/9)", "equivalent_wavevectors": 8, "frequency_cm-1": 42, "speed_km_per_s": 3.5, "lifetime_ps": 34, "percent_of_heat": 3.4}, {"branch": 1, "at": "q = (0, 1/3, 0)", "equivalent_wavevectors": 2, "frequency_cm-1": 15, "speed_km_per_s": 2.0, "lifetime_ps": 250, "percent_of_heat": 3.3}, {"branch": 1, "at": "q = (0, 0, 1/9)", "equivalent_wavevectors": 2, "frequency_cm-1": 12, "speed_km_per_s": 2.2, "lifetime_ps": 240, "percent_of_heat": 2.9}, {"branch": 1, "at": "q = (1/9, 0, 1/9)", "equivalent_wavevectors": 4, "frequency_cm-1": 18, "speed_km_per_s": 2.3, "lifetime_ps": 130, "percent_of_heat": 2.9}, {"branch": 1, "at": "q = (0, 1/3, 1/9)", "equivalent_wavevectors": 4, "frequency_cm-1": 22, "speed_km_per_s": 2.5, "lifetime_ps": 87, "percent_of_heat": 2.7}, {"branch": 1, "at": "q = (1/9, 1/3, 0)", "equivalent_wavevectors": 4, "frequency_cm-1": 22, "speed_km_per_s": 2.5, "lifetime_ps": 84, "percent_of_heat": 2.7}], "heat_capacity_weighted_anharmonic_linewidth_percent_of_frequency": 2.2, "cubic_forces_at_classical_thermal_displacements_percent_of_harmonic": 16, "four_phonon_percent_of_heat_carrying_phonons_scattering": 6, "tunnelling_percent_of_conductivity": 5}, "structure": {"cell": {"a": 6.768, "b": 15.988, "c": 6.774}, "sites": [["Ca", "4c", 0, 0.0943, 0.25], ["Ca", "4c", 0, 0.4029, 0.25], ["Ca", "8d", 0.25, 0.25, 0], ["Bi", "4c", 0, 0.8936, 0.25], ["N", "4c", 0, 0.2515, 0.25], ["Te", "4c", 0, 0.6067, 0.25]], "relaxed_in": "r²SCAN+rVV10", "starting_structure": "a calculated one from the Alexandria database"}, "ground_state": {"method": "r²SCAN+rVV10", "program": "dft", "energy_above_hull_meV_per_atom": 28, "magnetic_order": "none"}, "notes_on_the_results": {"notes": ["The conductivity would be 7% higher without four-phonon scattering, and 1% lower in the relaxation-time approximation.", "Our own correction for the longest sound waves, which phono3py's mesh samples poorly, gives 15% of the conductivity.", "The grains' walls are taken to scatter every phonon. The conductivity in grains includes 0.17 W/(m K) of tunnelling, which was calculated again with the walls' scattering added to the modes' widths. The values by axis within one grain include tunnelling.", "Tunnelling isn't calculated again for the mean values without four-phonon scattering and with one isotope of each element, but is held at 0.17 W/(m K).", "By the fitted force constants, the lowest optical mode at Γ is 65 cm⁻¹, moving the atoms mostly along a, with 90% of its kinetic energy on Bi; and the lowest mode of the waves that double the cell, at the zone-boundary point q = (1, 0, 0) ≡ (0, 1, 0), is 31 cm⁻¹, moving the atoms mostly along a, with 49% of its kinetic energy on Bi, 28% on Ca (15% on Ca3) and 21% on Te. Under 40 cm⁻¹ the fit can be off by tens of cm⁻¹, and can hide a weak instability. A mode can be low because its atoms are heavy, so these shares needn't show which atom is held most loosely.", "A separate calculation of its harmonic spectrum, by frozen waves, found no imaginary mode at its own wavevectors."]}, "run_times": {"this_property": ["Drawing of randomly displaced supercells: 2 s on 4 vCPUs (AMD EPYC).", "r²SCAN+rVV10 single point, 104 runs: from 9 s (42 atoms, 6 k-points) to 55 s (70 atoms, 12 k-points) on 16 vCPUs, summing to 39 min.", "r²SCAN DFPT permittivity and Born charges with their ground state (14 atoms, 72 k-points, further k-points of its own for the field's response): 78 s on 16 vCPUs (AMD EPYC).", "phono3py and FourPhonon, phonon Boltzmann transport with three-phonon scattering and randomly sampled four-phonon processes, after a fit of force constants to given forces (14 atoms, 486 three-phonon q-points): 4.5 min on 16 vCPUs (AMD EPYC).", "Together these used 12 vCPU-hours."]}}